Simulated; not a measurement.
{"material": "amorphous Ge₄₈Se₂₃Te₂₁S₈", "family": "selector and phase-change alloys", "design": {"base": "Ge", "second": "S", "second_percent": 8, "third": "Te", "third_percent": 21, "fourth": "Se", "fourth_percent": 23}, "nominal_atomic_percent": {"Ge": 48.0, "S": 8.0, "Se": 23.0, "Te": 21.0}, "method": "One cell of this glass, which learned potentials quenched from the melt and DFT then relaxed. One cell's values scatter about the glass's. The melts were cooled under a load, which was chosen to bring six trial glasses near their measured densities. So fast a quench leaves more disorder than a real glass has, and the composition may really crystallise or unmix. VASP then calculated the cells in r²SCAN+rVV10 at one k-point, without spin. A cell counts as relaxed if no force is over 0.15 eV/Å. A learned potential proposes how the ions follow a strain or a field, and directions in which it slides are pinned. That can leave one cell's modulus a fifth too high. The moduli are Voigt's averages, an upper bound. Neighbours are counted within 0.4 Å of the sum of their covalent radii but not across four-membered rings, and their means are over the atoms. The mean bond length averages each kind of bond's median. The formation energy is from the elements' crystals and molecules, whose runs had their own cutoff and k-meshes, with no correction. The electrons' responses are plain r²SCAN's. The spectrum is of independent electrons on a finer mesh, with the empty bands raised by HSE06's shift. Tauc's line is fitted where α is 100,000 to 400,000 per cm. The index is at 1550 nm, from that spectrum alone. The index leaves out the defects' absorption, below the Tauc gap or under 0.25 eV in r²SCAN. A nearly gapless cell's index can be a fifth from the others'.", "check_against_measurements": {"summary": "Against measurements on chalcogenide films and glasses, this method's mean error, and its root-mean-square error in a change, were: density 3% low and 4% (32 cases, and 1 with no value); Young's modulus 14% low and 20% (32 cases); index 7% high and 11% (18 cases); dielectric constant κ 4% high and 24% (8 cases, and 2 with no value); Tauc gap 22% low and 29% (27 cases). Over amorphous materials of all sorts, they were 1% high and 2% for 50 bond lengths, and 1% high and 13% for 53 coordination numbers. Between like materials the Tauc gap did no better than predicting no change. There were too few cases to judge dielectric constant κ. No formation energy or thermal conductivity was compared.", "properties": {"density": {"bar": "met", "least_change_taken_as_resolved": "10%"}, "Young's modulus": {"bar": "missed, with an error in a change of 20%, against a bar of 13% and 44% for predicting no change", "least_change_taken_as_resolved": "22%"}, "refractive index": {"bar": "missed, with an error in a change of 11%, against a bar of 3.5% and 22% for predicting no change", "least_change_taken_as_resolved": "13%"}, "mean bond length": {"bar": "missed, with an error in a change of 2.7% among films, against a bar of 2% and 22% for predicting no change", "least_change_taken_as_resolved": "4%"}, "mean coordination number": {"bar": "missed, with an error in a change of 13% (15% among films), against a bar of 10% and 69% for predicting no change", "least_change_taken_as_resolved": "17%"}}, "failed": {"Tauc gap, between like materials": "an error in a change of 29%, against a bar of 9% and 24% for predicting no change"}}, "atoms_in_the_cell": {"Ge": 48, "S": 8, "Se": 23, "Te": 21}, "density_g_per_cm3": 4.941, "youngs_modulus_gpa": 29.731, "mean_coordination": 2.98, "mean_bond_length_angstrom": 2.553, "formation_energy_ev_per_atom": -0.061, "static_dielectric_constant": 23.848, "refractive_index": 3.882, "tauc_gap_ev": 0.529, "bulk_modulus_gpa": 19.842, "shear_modulus_gpa": 11.89, "electronic_dielectric_constant": 12.651, "hse06_gap_between_levels_at_gamma_ev": 1.138, "failures": [], "structure_from_the_learned_potential": {"cubic_cell_side_angstrom": 14.074, "positions_angstrom": {"Ge": [[5.269, 11.486, 3.366], [3.127, 7.383, 12.126], [8.852, 7.23, 1.389], [8.314, 13.488, 3.091], [11.921, 2.019, 7.801], [11.634, 6.316, 10.963], [12.5, 9.875, 10.567], [10.936, 10.05, 0.667], [11.817, 13.509, 2.515], [5.916, 7.559, 5.568], [2.172, 2.934, 5.31], [10.248, 4.619, 12.088], [5.626, 4.708, 2.744], [7.192, 4.076, 13.933], [3.72, 10.743, 12.987], [9.087, 11.362, 4.136], [11.288, 0.194, 12.534], [12.969, 11.223, 5.766], [12.64, 3.452, 5.675], [0.658, 0.843, 0.674], [5.685, 12.748, 9.72], [3.925, 10.462, 1.423], [0.601, 2.01, 3.048], [6.863, 9.883, 7.248], [3.845, 7.998, 1.635], [11.379, 12.104, 9.988], [9.116, 10.783, 6.564], [5.687, 2.289, 11.849], [5.016, 0.973, 5.455], [10.023, 12.612, 7.934], [1.678, 9.109, 10.958], [5.442, 8.967, 10.157], [2.227, 12.777, 6.279], [1.533, 9.423, 7.3], [3.021, 2.241, 9.161], [8.231, 0.223, 8.135], [4.06, 5.223, 11.169], [5.355, 0.804, 1.968], [11.624, 4.584, 2.494], [5.92, 6.825, 8.93], [11.122, 8.061, 4.229], [9.068, 4.423, 9.001], [4.081, 4.488, 6.365], [13.59, 4.109, 13.696], [6.455, 4.627, 10.162], [4.092, 0.411, 12.438], [1.841, 9.287, 4.026], [7.488, 9.902, 2.928]], "S": [[7.514, 7.515, 7.424], [5.076, 8.633, 12.407], [2.335, 7.171, 0.113], [9.805, 3.002, 10.666], [7.485, 1.996, 13.263], [6.59, 12.766, 1.769], [0.521, 4.574, 5.464], [7.283, 0.388, 10.141]], "Se": [[2.093, 4.118, 10.303], [3.286, 10.425, 5.533], [8.443, 9.801, 0.663], [10.118, 12.093, 11.976], [10.739, 8.482, 11.442], [6.194, 5.028, 5.213], [2.707, 13.659, 0.197], [2.822, 7.162, 3.617], [8.518, 7.864, 3.938], [0.734, 2.268, 12.828], [13.975, 8.779, 5.245], [14.028, 8.305, 9.402], [12.989, 13.238, 0.253], [3.007, 0.108, 10.263], [9.744, 0.152, 1.381], [1.546, 1.646, 7.382], [8.236, 5.822, 12.646], [11.239, 10.93, 3.137], [3.853, 13.814, 3.663], [5.927, 6.898, 1.624], [12.227, 2.171, 3.505], [11.277, 3.409, 13.881], [0.445, 11.64, 7.764]], "Te": [[4.52, 4.106, 13.591], [11.601, 7.418, 1.35], [11.124, 9.244, 7.011], [3.385, 10.455, 9.446], [1.355, 10.619, 1.901], [10.809, 5.329, 5.083], [8.313, 4.382, 2.16], [11.552, 13.802, 6.25], [6.4, 13.044, 6.673], [7.531, 10.463, 9.845], [3.734, 6.901, 7.473], [7.217, 1.614, 3.99], [13.952, 6.116, 12.096], [0.466, 13.238, 4.294], [5.756, 12.415, 12.534], [9.22, 2.504, 7.096], [0.186, 10.586, 12.412], [5.391, 3.016, 8.196], [13.012, 14.022, 10.402], [11.47, 5.68, 8.468], [0.338, 4.708, 2.021]]}}, "structure_relaxed_by_dft": {"cubic_cell_side_angstrom": 14.042, "positions_angstrom": {"Ge": [[5.4, 11.074, 3.419], [3.126, 7.403, 12.082], [8.73, 7.108, 1.269], [8.159, 13.61, 3.132], [11.956, 2.088, 7.845], [11.527, 6.304, 11.0], [12.403, 9.846, 10.542], [10.921, 9.919, 0.5], [11.769, 13.634, 2.485], [5.911, 7.585, 5.52], [2.022, 3.158, 5.414], [10.218, 4.516, 12.066], [5.609, 4.615, 2.787], [7.105, 3.938, 13.904], [3.744, 10.622, 12.974], [9.129, 11.451, 4.001], [11.018, 0.249, 12.427], [13.021, 10.89, 5.639], [12.728, 3.683, 5.829], [0.579, 0.924, 0.598], [5.771, 12.728, 9.716], [3.976, 10.299, 1.458], [1.044, 2.272, 2.876], [6.937, 9.915, 7.137], [3.822, 7.866, 1.612], [11.28, 12.044, 9.933], [9.168, 10.852, 6.422], [5.593, 2.218, 11.785], [4.693, 0.728, 5.644], [10.133, 12.644, 7.787], [1.642, 9.168, 10.984], [5.463, 8.965, 10.113], [2.247, 12.776, 6.647], [1.573, 9.35, 7.428], [2.955, 2.239, 9.185], [8.308, 0.249, 8.061], [4.101, 5.259, 11.133], [4.908, 0.7, 2.005], [11.635, 4.513, 2.497], [6.035, 6.812, 8.878], [11.127, 8.0, 4.093], [9.055, 4.375, 8.998], [4.136, 4.47, 6.335], [13.578, 4.142, 13.612], [6.519, 4.562, 10.092], [3.952, 0.381, 12.448], [1.883, 9.187, 4.127], [7.627, 9.927, 2.781]], "S": [[7.603, 7.503, 7.349], [5.138, 8.6, 12.381], [2.292, 7.114, 0.097], [9.816, 2.906, 10.61], [7.348, 1.833, 13.275], [6.379, 12.783, 1.884], [0.596, 4.909, 5.853], [7.391, 0.405, 10.079]], "Se": [[2.123, 4.205, 10.241], [3.28, 10.403, 5.65], [8.429, 9.827, 0.498], [9.976, 12.034, 11.924], [10.609, 8.463, 11.478], [6.255, 5.058, 5.216], [2.522, 13.5, 0.161], [2.95, 7.085, 3.697], [8.47, 7.863, 3.843], [0.789, 2.347, 12.707], [14.03, 8.494, 5.336], [13.974, 8.294, 9.409], [12.777, 13.366, 0.161], [2.836, 0.116, 10.28], [9.631, 0.42, 1.512], [1.442, 1.69, 7.439], [8.121, 5.668, 12.528], [11.242, 11.032, 2.857], [3.641, 13.326, 3.754], [5.891, 6.773, 1.542], [12.775, 2.193, 3.824], [11.314, 3.269, 13.779], [0.346, 11.574, 7.771]], "Te": [[4.443, 4.029, 13.582], [11.498, 7.214, 1.246], [11.151, 9.257, 6.884], [3.395, 10.501, 9.457], [1.389, 10.511, 2.0], [10.77, 5.404, 5.031], [8.282, 4.3, 2.167], [11.754, 13.901, 6.189], [6.489, 12.965, 6.586], [7.554, 10.478, 9.753], [3.787, 6.862, 7.473], [6.709, 1.654, 4.037], [13.87, 6.174, 12.037], [1.063, 13.638, 4.332], [5.734, 12.396, 12.541], [9.244, 2.549, 7.0], [0.096, 10.654, 12.393], [5.349, 2.89, 8.115], [12.832, 0.006, 10.354], [11.416, 5.724, 8.502], [0.332, 4.859, 1.946]]}}, "run_times": ["melt and quench on a learned NEP in LAMMPS, and an anneal on PET-MAD-S 1.6, 6 runs (100 atoms): 1,401 to 1,432 s each on 4 vCPUs (AMD EPYC).", "r²SCAN+rVV10 relaxation in VASP, 6 runs (100 atoms): 468 to 1,188 s each on 16 vCPUs (AMD EPYC, Intel Xeon).", "r²SCAN response to a field in VASP, 4 runs (100 atoms): 1,997 to 2,566 s each on 16 vCPUs (AMD EPYC).", "r²SCAN+rVV10 force constants in VASP, 4 runs (100 atoms): 430 to 620 s each on 16 vCPUs (AMD EPYC, Intel Xeon).", "r²SCAN+rVV10 elastic constants in VASP, 6 runs (100 atoms): 687 to 1,307 s each on 16 vCPUs (AMD EPYC, Intel Xeon).", "HSE06 levels in VASP, 4 runs (100 atoms): 132 to 246 s each on 16 vCPUs (AMD EPYC, Intel Xeon).", "r²SCAN optical spectrum in VASP, 4 runs (100 atoms): 458 to 880 s each on 16 vCPUs (AMD EPYC)."]}